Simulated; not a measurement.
{"formula": "SmCrO3", "space_group": "Pnma", "property": "sound speeds, the Debye temperature, and rough estimates of the thermal conductivity", "method": {"name": "Christoffel's equation for sound, starting from the crystal as relaxed in AM05", "program": "VASP 6.6.1", "run_in": "AM05", "by_quantity": ["Debye temperature, longitudinal speed of sound, transverse speed of sound: AM05, from the elastic constants"], "in_general": "The elastic constants, from strained cells in the ground state's own method, give the speeds and the Debye temperature. Cahill's model gives the conductivity of a glass, and Slack's formula a rough one for the crystal, with no scattering calculated and the anharmonicity guessed from Poisson's ratio. In our test on 51 measured crystals, with r²SCAN's elastic constants, Slack's was typically off by a factor of 2.6, either way. The ground state's own program gives the stresses. Our own scripts fit the elastic constants to them, and apply the published formulas.", "caveats": ["Our PAW files hold the 4f electrons of Sm in the core, as those of a trivalent ion, so its 4f moments and levels are left out unless a method treats that shell by name."]}, "structure": {"cell": {"a": 5.505, "b": 7.579, "c": 5.29}, "sites": [["Sm", "4c", 0.0596, 0.25, 0.4853], ["Cr", "4a", 0, 0, 0], ["O", "4c", 0.4775, 0.25, 0.588], ["O", "8d", 0.2052, 0.5462, 0.702]], "relaxed_in": "AM05", "starting_structure": "a calculated one from the Materials Project"}, "values": {"longitudinal_sound_speed_of_a_polycrystal_in_km/s": 6.5, "shear_sound_speed_of_a_polycrystal_in_km/s": 3.5, "Debye_mean_of_the_sound_speeds_in_km/s": 3.89, "highest_sound_speed_in_any_direction_in_km/s": 6.91, "lowest_sound_speed_in_any_direction_in_km/s": 2.74, "acoustic_impedance_of_a_polycrystal_in_MRayl": 49.0, "Debye_temperature_from_the_elastic_constants_in_K": 521, "least_lattice_thermal_conductivity_at_300_K_by_Cahill's_model_in_W/(m_K)": 1.24, "lattice_thermal_conductivity_at_300_K_by_Slack's_formula_in_W/(m_K)": 7.3}, "notes_on_the_results": {"notes": ["Sound, from the elastic constants by VASP's AM05: in a polycrystal 6.50 km/s lengthwise and 3.50 in shear, from a bulk modulus of 195 GPa, a shear modulus of 92.4 GPa and a density of 7.53 g/cm³. Its acoustic impedance is 49.0 MRayl.", "The three waves' speeds in km/s are 5.99, 3.92 and 3.75 along a; 6.91, 3.75 and 3.37 along b; 6.31, 3.92 and 3.37 along c. Over all directions they range from 2.74 to 6.91.", "Debye temperature: 521 K, from a mean speed of 3.89 km/s, which is over the single crystal's directions and weights the slowest waves most.", "Cahill's model gives 1.24 W/(m K) at 300 K for the conductivity that its lattice would have as a glass, which is roughly the least that it could have.", "Slack's formula gives 7.3 W/(m K) at 300 K, for 20 atoms in the primitive cell and a Grüneisen parameter of 1.75, which is only guessed from Poisson's ratio, 0.30. No scattering of phonons was calculated."]}, "run_times": {"this_calculation": ["The learned potential PET-OMat, finite-difference Hessian to precondition DFT's relaxation, 7 runs (20 atoms): 9 to 10 s each on 4 vCPUs (Intel Xeon), summing to 67 s.", "VASP, AM05 relaxation in a fixed cell for the elastic constants, 7 runs (20 atoms, 90 k-points, spin-polarised): from 3.2 min (2 steps) to 6.4 min (3 steps) on 32 vCPUs, summing to 37 min.", "Together these used 20 vCPU-hours."]}}